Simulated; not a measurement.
{"formula": "Mn3Ge", "space_group": "Pm-3n", "property": "electric field gradients and quadrupole couplings", "method": {"name": "r²SCAN", "program": "dft", "known_error": "In our tests on 74 crystals, none a known magnet or with a U, 83 quadrupole couplings lay typically 10% from the measured ones, but small ones can be far off, and in four salts with nearly degenerate d orbitals Fe's Mössbauer splittings were mostly 1.6 to 3 times too large."}, "notes": ["The gradients are for atoms at rest. Vzz is the tensor's principal value of largest size. A coupling is the size of eQVzz/h, for the isotope's tabulated quadrupole moment Q (Stone, IAEA, INDC(NDS)-0833, 2021).", "The remaining notes are on the crystal's structure and ground state.", "A non-collinear magnetic order, of which none was calculated, may be lower.", "r²SCAN can give a metal moments that are too large, or that the real one lacks, and can choose the wrong order.", "r²SCAN's large moments on Mn made several metals' volumes over 5% too large in our tests."], "caution": "Some of these results are doubtful; see the notes after them.", "values": {"sites": {"Mn": {"Vzz_1e21_V_per_m2": -3.48, "asymmetry": 0.37, "Vzz_axis": "towards a neighbouring Mn", "isotope": "55Mn", "quadrupole_coupling_size_MHz": 27.8, "highest_NQR_line_MHz": 8.12}, "Ge": {"Vzz_1e21_V_per_m2": -1.7, "asymmetry": 0.0, "isotope": "73Ge", "quadrupole_coupling_size_MHz": 8.08, "highest_NQR_line_MHz": 1.35}}}, "structure": {"cell": {"a": 4.821}, "sites": [["Mn", "6c", 0.25, 0, 0.5], ["Ge", "2a", 0, 0, 0]], "relaxed_in": "r²SCAN", "starting_structure": "a calculated one from the Alexandria database"}, "ground_state": {"method": "r²SCAN", "program": "dft", "energy_above_hull_meV_per_atom": 74, "magnetic_order": "antiferromagnetic", "kind_of_order_is_decided_in_this_method": false}, "notes_on_the_results": {"notes": ["By Löwdin's projections, Mn's d orbitals hold 5.72 electrons, and dxy + dx²−y² − (dxz + dyz)/2 − dz² is −0.12, with z along the axis of Vzz. These counts move charge from anions to cations, so they compare only between sites with like neighbours, and to about 0.03 electron. A positive imbalance makes Vzz more positive, but uneven p orbitals, which aren't counted, often outweigh it.", "At Ge, a coarser mesh of k-points may change the gradient by up to a quarter, or by 0.04 × 10²¹ V/m² where it is small.", "The gradients are those of the magnetic state, whose order, uneven filling of the orbitals or slight distortion can give a site a gradient or an asymmetry that the structure's symmetry forbids. Where it makes a site's atoms differ, the largest is given. Vzz runs from −1.70 to −1.21 at Ge. An NQR line leaves out the hyperfine field of that order, which would split it.", "The remaining notes are on the crystal's structure and ground state.", "Another structure of this formula, one from our own calculations in space group I4/mmm, lies 68 meV per atom below the crystal.", "Another structure of this formula, one from the Materials Project in space group Pm-3m, lies 53 meV per atom below the crystal.", "The magnetic order is undecided, since the lowest states are too close to rank with confidence.", "In its magnetic order, a distortion strains the crystal by up to 1.8% and shifts atoms by up to 0.05 Å, which is averaged out in the structure that is given."]}, "run_times": {"this_property": ["r²SCAN single point with electric field gradients, 2 runs (16 atoms, spin-polarised): 27 s (432 k-points) and 66 s (10×10×10 k-mesh) on 16 vCPUs (AMD EPYC).", "r²SCAN single point (16 atoms, 432 k-points, spin-polarised): 46 s on 16 vCPUs (AMD EPYC).", "Together these used 37 vCPU-minutes."]}}